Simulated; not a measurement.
{"formula": "AgIn4SnSe8", "space_group": "R3m", "property": "orbital make-up of the electronic states", "method": {"name": "r²SCAN+rVV10, with Löwdin's projections of the states", "program": "our DFT code", "known_error": "In our tests on 61 crystals, our DFT code and VASP agreed within 0.05 eV on a centre and 1 point on a share nine times in ten, but another choice of orbitals often changes a share by 10 to 60% of itself, and typically moves a centre by 0.1 eV, or by 0.3 for an early metal's d and 0.7 for a metal's p."}, "notes": ["Our DFT code projects the states on free atoms' orbitals, made orthogonal by Löwdin's method, and our own script averages over energy, so counts and shares are approximate.", "A shell's centre is the mean energy of the middle 80% of its filled states, over all its element's atoms, and its marks are the means around their 10% and 90% points. Its count includes its share of the bonds, so a formally empty shell has one too.", "Energies are from the Fermi level, and states are counted down to −12 eV, or −17 for In 5s, In 5p, Sn 5s, Sn 5p and Se 4p. A shell may have gaps between its marks, so its centre is a mean and needn't be a level. Weight in a distant band can pull a mark far out, and the centre too.", "Densities of states are of both spins, and are converged to about 5%, except beside narrow peaks and in dips. Those at the Fermi level are averaged over about 0.1 eV, so beside a steep edge they take in its tail.", "The rest of the states lies in shells that aren't named, such as most elements' outer s, or in no orbital, as between the atoms. Most metals' empty p shells aren't projected on, so their neighbours' counts and shares take in part of that weight.", "These states are calculated without spin–orbit coupling, which would split In 5p, Se 4p and Sn 5p."], "structure": {"cell": {"a": 8.101, "c": 19.588}, "sites": [["Ag", "3a", 0, 0, 0], ["In", "3a", 0, 0, 0.2476], ["In", "9b", 0.1737, 0.8263, 0.4567], ["Sn", "3a", 0, 0, 0.6312], ["Se", "3a", 0, 0, 0.384], ["Se", "3a", 0, 0, 0.8675], ["Se", "9b", 0.1593, 0.8407, 0.7116], ["Se", "9b", 0.1776, 0.8224, 0.2046]], "relaxed_in": "r²SCAN+rVV10", "starting_structure": "a calculated one from the Alexandria database"}, "values": {"filled_shells": {"Ag 4d": {"electrons_per_atom": 9.8, "centre_eV": -4.22, "lower_mark_eV": -5.2, "upper_mark_eV": -2.3}, "In 5s": {"electrons_per_atom": 1.0, "centre_eV": -6.86, "lower_mark_eV": -12.6, "upper_mark_eV": -4.1}, "In 5p": {"electrons_per_atom": 1.6, "centre_eV": null, "lower_mark_eV": null, "upper_mark_eV": -2.6}, "Sn 5s": {"electrons_per_atom": 1.5, "centre_eV": -7.18, "lower_mark_eV": -11.5, "upper_mark_eV": -0.9}, "Sn 5p": {"electrons_per_atom": 1.9, "centre_eV": null, "lower_mark_eV": null, "upper_mark_eV": -2.7}, "Se 4p": {"electrons_per_atom": 4.5, "centre_eV": -3.49, "lower_mark_eV": -6.4, "upper_mark_eV": -1.6}}, "states_at_the_fermi_level_per_eV_per_atom": 0.18, "mean_states_per_eV_per_atom_in_ranges_from_the_fermi_level": {"−1.5 to 0 eV": 0.17, "−0.3 to 0 eV": 0.14, "0 to 0.3 eV": 0.24, "0 to 1.5 eV": 0.29}, "shares_at_the_fermi_level_percent": {"Se 4p": 52, "Sn 5s": 24, "In 5s": 8, "In 5p": 6, "Sn 5p": 2, "Ag 4d": 1, "the rest": 7}, "states_at_the_fermi_level_per_eV_per_atom_of_its_element": {"Ag 4d": 0.032, "In 5s": 0.051, "In 5p": 0.037, "Sn 5s": 0.62, "Sn 5p": 0.054, "Se 4p": 0.17}}, "ground_state": {"method": "r²SCAN+rVV10", "program": "our DFT code", "energy_above_hull_meV_per_atom": 26, "magnetic_order": "none"}, "notes_on_the_results": {"notes": ["Part of In 5p lies far down, among the s bands, which pull its lower mark down to −14.1 eV, and can pull its centre too, which comes out at −6.52 eV, so neither is given as a value.", "Part of Sn 5p lies far down, among the s bands, which pull its lower mark down to −13.8 eV, and can pull its centre too, which comes out at −5.64 eV, so neither is given as a value.", "Within 1.5 eV of the Fermi level the density of states, per eV and atom and averaged over about 0.1 eV, is highest (0.70) at −1.35 eV. Within 1.5 eV of the Fermi level it is lowest (0.012) at −1.00 eV."]}, "run_times": {"this_property": ["Our DFT code, r²SCAN+rVV10 single point with density of states (14 atoms, 6×6×6 k-mesh, 10×10×10 k-mesh for the density of states): 71 s on 16 vCPUs (AMD EPYC)."]}}